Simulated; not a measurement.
{"formula": "PuBO3", "space_group": "P2_1/m", "property": "altermagnetism and spin splitting", "method": {"name": "r²SCAN+U (U = 1 eV on Pu)", "program": "dft", "known_error": "Its classing of a given order agreed with a second analysis for all 137 antiferromagnets in our tests, so it is as sure as the calculated order and structure."}, "notes": ["These values belong to the calculated collinear order, which may well not be the real one, and another order would have others.", "The values leave out spin–orbit coupling.", "The remaining notes are on the crystal's structure and ground state.", "The moments on plutonium are the spins alone, without the orbital moment, which opposes the spin and is usually as large or larger. The real moments on plutonium, and their order, may be quite different, or they may vanish. With five 5f electrons plutonium's real moment is about 1 μB at most, and with six it is zero, so a larger spin here doesn't mean a larger real moment.", "With spin–orbit coupling a gap in r²SCAN+U is usually too narrow, so it needn't be nearer the real one than the gap without.", "r²SCAN+U can choose the wrong magnetic order, or give one to a crystal that really has none."], "caution": "The crystal's structure or ground state is in some doubt; see the notes after the results.", "values": {"is_altermagnet": false, "largest_spin_moment_within_a_sphere_μB": 4.45}, "structure": {"cell": {"a": 4.096, "b": 5.019, "c": 6.208, "beta": 106.83}, "sites": [["Pu", "2e", 0.1257, 0.25, 0.2741], ["B", "2e", 0.4991, 0.25, 0.7575], ["O", "2e", 0.8323, 0.25, 0.8874], ["O", "4f", 0.3444, 0.0136, 0.6755]], "relaxed_in": "r²SCAN+U (U = 1 eV on Pu)", "starting_structure": "a calculated one, made by putting other elements into a structure from the Materials Project or the Crystallography Open Database and relaxing it with the learned potential PET-OMat"}, "ground_state": {"method": "r²SCAN+U", "program": "dft", "energy_above_hull_meV_per_atom": 29, "magnetic_order": "antiferromagnetic", "kind_of_order_is_decided_in_this_method": false}, "notes_on_the_results": {"notes": ["In the calculated order, spins are opposed in 2/3 of the Pu–Pu pairs at 4.11 Å and in all at 4.31 Å. The real crystal's pattern can be another.", "It isn't an altermagnet, since an inversion takes one spin's atoms to the other's, which makes the two spins' bands the same at every k-point. None of the orders that were searched is one.", "The remaining notes are on the crystal's structure and ground state.", "The crystal lies 29 meV per atom above another structure of this formula, one from OQMD in space group Cmcm.", "The magnetic order is undecided, since the lowest states are too close to rank with confidence.", "The gap depends on the order: in r²SCAN+U and on the same k-points, another state, with a net moment of 5.0 μB per formula unit, has a gap that is 0.19 eV narrower."]}}